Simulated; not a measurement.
{"formula": "ZrPd2Pt5", "space_group": "Fmmm", "property": "optical response and colour of a metal", "method": {"name": "r²SCAN", "program": "dft", "known_error": "In our tests on 21 metals, its reflectance near 633 nm missed the measured one by 4 percentage points in the median, but by 19 to 28 in copper, TiN and AuAl₂, and in an earlier test by 38 in VN."}, "notes": ["The spectrum is that of independent particles, without local fields or spin–orbit coupling. The free electrons' damping isn't calculated, but taken as 0.1 eV. The transitions between bands are smeared by 0.1 eV, and their lifetimes, which would smooth peaks and dips, are left out.", "A reflectance is a flat surface's at normal incidence, and the colour is that of its mirror reflection in daylight. They and ε are means over polarisations. The film is free-standing and has that mean ε, and the sunlight is AM1.5G. The sphere is far smaller than the wavelength, and a value for a range is a mean over photon energy.", "The lowest plasmon is taken as the first energy at which ε₁ rises through zero with an ε₂ under 2, or under 5 if that zero is sharp."], "structure": {"cell": {"a": 5.61, "b": 7.936, "c": 11.296}, "sites": [["Zr", "4a", 0, 0, 0], ["Pd", "8i", 0, 0, 0.2522], ["Pt", "4b", 0, 0, 0.5], ["Pt", "16j", 0.25, 0.25, 0.1256]], "relaxed_in": "r²SCAN", "starting_structure": "a calculated one from the Alexandria database"}, "values": {"unscreened_plasma_energy_of_free_electrons_eV": 4.08, "least_unscreened_plasma_energy_over_polarisations_eV": 3.79, "polarisation_of_plasmon_and_onset": "along a", "lowest_plasmon_eV": null, "interband_onset_eV": null, "reflectance_percent": {"450 nm": 65, "550 nm": 69, "633 nm": 68, "650 nm": 68}, "permittivity_at_633_nm": {"ε1": -9.2, "ε2": 30}, "interband_ε2": {"0.5 eV": 97, "0.75 eV": 69, "1 eV": 59, "1.25 eV": 53, "1.5 eV": 45, "2 eV": 29, "3 eV": 12, "5 eV": 7.7}, "plasmonic_quality_−ε1/ε2_at_633_nm": 0.31, "colour_CIELAB": {"L*": 86, "a*": -2, "b*": 3, "C*": 4}, "sunlight_absorbed_by_an_opaque_piece_percent": 31, "daylight_through_a_10_nm_film_percent": 13, "width_of_hyperbolic_range_eV": 0.0, "absorption_of_a_small_sphere_in_water_um2_per_um3": {"400 to 700 nm": 12, "700 to 1350 nm": 2.9}, "mean_interband_ε2_from_800_to_2500_nm": 62}, "ground_state": {"method": "r²SCAN", "program": "dft", "energy_above_hull_meV_per_atom": 34, "magnetic_order": "none"}, "notes_on_the_results": {"notes": ["The free electrons' plasma energy is 4.08 eV (4.6 along a, 3.8 along b and 3.8 along c). The plasmon is given for light polarised along a, where the crystal conducts best. That polarisation's ε₁ first rises through zero at 8.45 eV, but with an ε₂ of 3.2 that is too damped to count as a plasmon. With such a loss a zero counts only if its width is under a fifth of its energy, and this one's width is 4.36 eV. That polarisation has no plasmon up to 24 eV.", "For light polarised along a, the ε₂ of the transitions between bands is already over 1 at 0.3 eV, the lowest energy that is looked at, so no onset is given.", "At 633 nm, by axis, ε is −16 + 27i along a, −18 + 28i along b and 6.3 + 35i along c. Depending on the polarisation, it reflects 71% along a, 72% along b and 60% along c, a contrast of 12 points.", "The absorption of a small sphere of it in water has no strong, clear peak between 0.5 and 5 eV, but rises to 70 μm² per μm³ by 5 eV. The sphere's plasmon needs ε₁ near −3.5 and a small ε₂.", "From 0.83 eV to 1.50 eV, ε₁ is negative for one polarisation and positive for another, and that is the widest of several such stretches. But to count as hyperbolic it has to be larger in size than ε₂ in both, and no such range is 0.05 eV wide. Within that stretch it comes nearest at 1.00 eV, where ε is −18 + 63i along a, −5.1 + 67i along b and 8.6 + 53i along c.", "The remaining notes are on the crystal's structure and ground state.", "The crystal lies 34 meV per atom above another structure of this formula, one built by analogy with a form of TaPd₂Pt₅, in space group I4/mmm."]}, "run_times": {"this_property": ["r²SCAN single point with independent-particle optics (8 atoms, 480 k-points, 240-point k-mesh for the optics, 149 bands, k·p interpolation between the k-points): 2.9 min on 4 vCPUs (Intel Xeon)."]}}